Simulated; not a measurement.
{"formula": "Cs2PbBr3Cl", "space_group": "Immm", "property": "spin–orbit splittings at the band edges", "method": {"name": "r²SCAN with spin–orbit coupling", "program": "dft", "known_error": "In our tests on 11 semiconductors with no atom heavier than tellurium, r²SCAN's split-off energies were typically 5% under the measured ones (in Carrier and Wei, arXiv:cond-mat/0403409), while its gaps are usually too narrow, and its spin splittings have had only one test against measurement (Sakano et al., arXiv:1205.3005)."}, "notes": ["The bands, and so the gap, were made self-consistent with spin–orbit coupling, with no atom moved.", "The crystal has an inversion, which with time reversal keeps every level twofold, so no band's spins are split.", "Coordinates of k are in the reciprocal axes of the conventional cell.", "The remaining notes are on the crystal's structure and ground state.", "Without spin–orbit coupling, the gap in r²SCAN+rVV10 of a halide of Tl or Pb is typically about 10% too narrow.", "With spin–orbit coupling a gap in r²SCAN+rVV10 is usually too narrow, so it needn't be nearer the real one than the gap without."], "values": {"r²SCAN_gap_without_the_coupling_eV": 2.59, "r²SCAN_gap_with_the_coupling_eV": 1.75, "valence_top_at": "zone-boundary point k = (0.5, 0.5, 0)", "conduction_bottom_at": "zone-boundary point k = (0.5, 0.5, 0)", "valence_spin_splitting_meV": 0, "valence_spin_splitting_coefficient_α_eV_Å": 0, "conduction_spin_splitting_meV": 0, "conduction_spin_splitting_coefficient_α_eV_Å": 0}, "structure": {"cell": {"a": 5.609, "b": 5.822, "c": 18.017}, "sites": [["Cs", "4i", 0, 0, 0.362], ["Pb", "2a", 0, 0, 0], ["Br", "2d", 0.5, 0, 0.5], ["Br", "4i", 0, 0, 0.1663], ["Cl", "2b", 0, 0.5, 0.5]], "relaxed_in": "r²SCAN+rVV10", "starting_structure": "a calculated one from the Alexandria database"}, "ground_state": {"method": "r²SCAN+rVV10", "program": "dft", "energy_above_hull_meV_per_atom": 27, "magnetic_order": "none"}, "notes_on_the_results": {"notes": ["Without the coupling, the conduction edge at the zone-boundary point k = (0.5, 0.5, 0) has three levels within 1.12 eV. With it, the second pair of levels there lies 1.39 eV higher than the first, and the third 2.07 eV higher. The closest fit to one threefold level has a split-off energy of 1.56 eV. That doesn't count as a value, since levels so far apart may be unrelated, and fit by chance.", "Without the coupling, the valence edge isn't a threefold level that lies clear of the other bands, so it gets no split-off energy."]}, "run_times": {"this_property": ["r²SCAN single point, 2 runs (7 atoms): 12 s (32 k-points) and 30 s (147 k-points) on 4 vCPUs (Intel Xeon).", "r²SCAN single point with band energies, 2 runs (7 atoms, 32 k-points): 22 s (bands at 16 k-points) and 23 s (bands at 62 k-points) on 4 vCPUs (Intel Xeon).", "r²SCAN+SOC single point with band energies (7 atoms, 32 k-points, with a search for the band edges over many further k-points): 14 s on 16 vCPUs (Intel Xeon).", "Together these used 9.5 vCPU-minutes."]}}